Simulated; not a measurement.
{"formula": "CuAg2Zn", "space_group": "P4mm", "property": "optical response and colour of a metal", "method": {"name": "r²SCAN", "program": "our DFT code", "known_error": "In our tests on 21 metals, its reflectance near 633 nm missed the measured one by 4 percentage points in the median, but by 19 to 28 in copper, TiN and AuAl₂, and in an earlier test by 38 in VN."}, "notes": ["The spectrum is that of independent particles, without local fields or spin–orbit coupling. The free electrons' damping isn't calculated, but taken as 0.1 eV. The transitions between bands are smeared by 0.1 eV, and their lifetimes, which would smooth peaks and dips, are left out.", "A reflectance is a flat surface's at normal incidence, and the colour is that of its mirror reflection in daylight. They and ε are means over polarisations. The film is free-standing and has that mean ε, and the sunlight is AM1.5G. The sphere is far smaller than the wavelength, and a value for a range is a mean over photon energy. The dip is the lowest clear local minimum from 390 to 750 nm, and its place is only rough.", "r²SCAN puts the filled d bands of Cu and Ag too high, so any transitions from them begin too low, in a true metal by some tenths of an eV.", "The lowest plasmon is taken as the first energy at which ε₁ rises through zero with an ε₂ under 2, or under 5 if that zero is sharp."], "structure": {"cell": {"a": 2.912, "c": 7.027}, "sites": [["Cu", "1a", 0, 0, 0], ["Ag", "1a", 0, 0, 0.4601], ["Ag", "1b", 0.5, 0.5, 0.7525], ["Zn", "1b", 0.5, 0.5, 0.2027]], "relaxed_in": "r²SCAN", "starting_structure": "a calculated one from the Alexandria database"}, "values": {"unscreened_plasma_energy_of_free_electrons_eV": 8.73, "least_unscreened_plasma_energy_over_polarisations_eV": 8.23, "polarisation_of_plasmon_and_onset": "none, as they are those of the mean ε", "lowest_plasmon_eV": null, "interband_onset_eV": null, "reflectance_percent": {"450 nm": 72, "550 nm": 91, "633 nm": 93, "650 nm": 93}, "permittivity_at_633_nm": {"ε1": -20, "ε2": 3.9}, "dip_in_reflectance": {"wavelength_nm": 400, "reflectance_percent": 33}, "interband_ε2": {"0.5 eV": 19, "0.75 eV": 24, "1 eV": 24, "1.25 eV": 14, "1.5 eV": 9.2, "2 eV": 2.7, "3 eV": 3.2, "5 eV": 4.0}, "plasmonic_quality_−ε1/ε2_at_633_nm": 5.2, "colour_CIELAB": {"L*": 96, "a*": -5, "b*": 15, "C*": 15}, "sunlight_absorbed_by_an_opaque_piece_percent": 14, "daylight_through_a_10_nm_film_percent": 49, "width_of_hyperbolic_range_eV": 0.0, "absorption_of_a_small_sphere_in_water_um2_per_um3": {"400 to 700 nm": 35, "700 to 1350 nm": 1.1}, "mean_interband_ε2_from_800_to_2500_nm": 19}, "ground_state": {"method": "r²SCAN", "program": "our DFT code", "energy_above_hull_meV_per_atom": 53, "magnetic_order": "none"}, "repeats": [{"of": "a metal's optical spectrum", "report": ["Where the record gives no value, any figure that this repeat has for it isn't a value either.", "Optical spectrum by independent particles, in VASP with r²SCAN, on the structure that r²SCAN relaxed in our DFT code, without local fields or spin–orbit coupling. It takes from our DFT code what the highest bands add to ε₁. The free electrons' damping isn't calculated, but taken as 0.1 eV. VASP smears the transitions by 0.13 eV, against 0.1 in our DFT code, so more of the lowest ones' absorption can show at 0.5 eV. VASP's usual k-meshes left some of the spectrum's values unsettled, so they are all from a denser run.", "The free electrons' plasma energy is 8.76 eV (8.9 across c and 8.4 along c). The mean ε₁ first rises through zero at 7.64 eV, but with an ε₂ of 2.3 that is too damped to count as a plasmon. With such a loss a zero counts only if its width is under a fifth of its energy, and this one's width is more than that energy. The mean ε has no plasmon up to 21 eV.", "The transitions between bands give a mean ε₂ of 21 at 0.5 eV, 21 at 1 eV, 3.1 at 2 eV, 3.3 at 3 eV and 4.1 at 5 eV. Up to 8 eV, it has a peak of 7.1 at 3.6 eV. It is already over 1 at 0.3 eV, the lowest energy that is looked at, so no onset is given.", "At 633 nm (1.96 eV) the mean ε is −21 + 4.5i, so that −ε₁/ε₂ is 4.7, and a flat surface reflects 92%, as a mean over polarisations. By axis it reflects 94% across c and 89% along c, a contrast of 5 points.", "It reflects 73% at 450 nm, 92% at 550 nm and 92% at 650 nm, with a dip to 36% at 400 nm. In daylight that is a lightness L* of 96, with a* = −5 (red is positive and green negative) and b* = 14 (yellow is positive and blue negative), for a chroma of 15.", "An opaque piece absorbs 13% of sunlight (AM1.5G), and a free film 10 nm thick, with its ε averaged over directions, would pass 47% of daylight.", "A sphere of it in water, far smaller than the wavelength, has a cross-section for absorption, in μm² for each μm³, of 33 from 400 to 700 nm and 1.1 from 700 to 1350 nm, as means over photon energy. Between 0.5 and 5 eV its most prominent peak is at 2.87 eV, where it is 108 and ε is −3.7 + 2.7i for the polarisation that absorbs most. The sphere's plasmon needs ε₁ near −3.5 and a small ε₂.", "From 800 to 2500 nm the transitions between bands give a mean ε₂ of 19. Within that range their ε₂ is 21 at 0.5 eV, 26 at 0.75 eV, 21 at 1 eV, 16 at 1.25 eV and 8.2 at 1.5 eV.", "From 7.53 eV to 7.83 eV, ε₁ is negative for one polarisation and positive for another, and that is the widest of several such stretches. But to count as hyperbolic it has to be larger in size than ε₂ in both, and no such range is 0.05 eV wide. Within that stretch it comes nearest at 7.71 eV, where ε is 0.08 + 2.4i across c and −0.08 + 2.2i along c.", "These values are from the mean of the spectra on several k-meshes, whose plasma energies are 8.6, 8.7 and 8.9 eV."]}], "notes_on_the_results": {"notes": ["The free electrons' plasma energy is 8.73 eV (9.0 across c and 8.2 along c). The mean ε₁ first rises through zero at 7.55 eV, but with an ε₂ of 2.3 that is too damped to count as a plasmon. With such a loss a zero counts only if its width is under a fifth of its energy, and this one's width is 6.51 eV. The mean ε has no plasmon up to 22 eV.", "Up to 8 eV, the mean ε₂ of the transitions between bands has a local peak of 7.3 at 3.6 eV. It is already over 1 at 0.3 eV, the lowest energy that is looked at, so no onset is given.", "At 633 nm, depending on the polarisation, it reflects 94% across c and 90% along c, a contrast of 5 points by the unrounded values.", "Between 0.5 and 5 eV, a small sphere of it in water absorbs with its most prominent peak at 2.85 eV, where its cross-section for each volume is 118 μm² per μm³ and ε is −3.7 + 2.6i. The sphere's plasmon needs ε₁ near −3.5 and a small ε₂.", "From 7.45 eV to 7.70 eV, ε₁ is negative for one polarisation and positive for another. But to count as hyperbolic it has to be larger in size than ε₂ in both, and no such range is 0.05 eV wide. Within that stretch it comes nearest at 7.61 eV, where ε is 0.10 + 2.4i across c and −0.09 + 2.1i along c."]}, "run_times": {"this_property": ["Our DFT code, r²SCAN single point with independent-particle optics (4 atoms, 968 k-points, 484-point k-mesh for the optics, 55 bands, k·p interpolation between the k-points): 32 s on 4 vCPUs (AMD EPYC)."]}}